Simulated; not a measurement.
{"material": "amorphous SiO₂/largely crystalline HfO₂ with an oxide layer of 50% Ba and 50% Yb", "family": "dipole layers between amorphous silica and largely crystalline hafnia", "design": {"dopant": "Ba", "codopant": "Yb", "share": 50}, "added_cations_1e14_per_cm2": {"Ba": 3.63, "Yb": 3.63}, "method": "Learned potentials made this structure. NEP89 quenched the two films, and PET-MAD relaxed them, and then, with every mass set to 25 u, melted the middle of the stack at 5000 K, held it at 3200 K for 4.5 ps, cooled it to 1400 K in 9 ps and then to 100 K, and relaxed it. r²SCAN in VASP at 420 eV (PAW, Γ point, dipole correction) then relaxed it for up to 12 steps, towards 0.12 eV/Å. Atoms tagged 0 stayed where the potentials put them, and those tagged 2 moved as one body. A threshold shift is the vacuum step of a blank, which is the same stack with a layer of HfO₂, less this stack's. The learned potential is poor for open 4f shells, so it melted Lu in place of Yb, and only the DFT relaxation tells the two apart. There Yb is trivalent, with its 4f electrons held in the core, so their levels are left out of the gap. Our DFT code has no PAW file of Eu, Gd or Yb with 4f in the core, so VASP calculated these cells. The undoped ones are our DFT code's.", "check_against_measurements": "This method missed its check: for six elements, differences between mean shifts were 0.32 V off, where 0.25 was allowed and predicting no change gives 0.44. That supports a large change's direction, and not its size. The other quantities are unchecked. No measured shift was compared for Ba. No measured shift was compared for Yb.", "limits": "There is no silicon channel, gate metal or fixed charge, and the layer was put at the interface by hand. The potentials have no explicit long-range electrostatics. PET-MAD's energies favour large dipoles more than r²SCAN's do, so it probably exaggerates differences between layers. The slab's free faces can set its gap. The melt's height is fixed by an assumed volume for each oxide, which the added thickness mostly repeats.", "note": "This is one small glass. Its step scatters from glass to glass by 0.6 to 1.2 V, depending on the layer, so only the mean of many is a prediction. A state's shares are of its weight inside VASP's PAW spheres, and another division would give other shares.", "zero_of_the_shifts": "The blank only adds HfO₂ to HfO₂, which should shift nothing, yet its vacuum step lies 0.26 ± 0.05 V from that of the stack with no layer, for an unknown cause. So the zero of these shifts is unsure by about that much, and those from the blank were mostly more negative than the measured ones.", "threshold_shift_of_all_cells_V": {"mean": -0.922, "standard_error": 0.08, "cells": 127, "mean_from_the_stack_with_no_layer": -0.654}, "r2SCAN": {"vacuum_step_hafnia_less_silica_eV": -0.275, "slab_gap_eV": 4.165, "highest_filled_state_shares": {"O": 0.94, "Si": 0.0, "Hf": 0.06, "Yb": 0.0, "Ba": 0.0}, "lowest_empty_state_shares": {"O": 0.33, "Si": 0.08, "Hf": 0.42, "Yb": 0.13, "Ba": 0.04}, "threshold_shift_V": -1.153, "largest_force_left_eV_per_angstrom": 0.194, "dopants": {"Ba": {"effective_coordination_number": 4.77, "oxygen_bond_angstrom": 2.726, "share_of_its_oxygens_on_Si": 0.75, "share_of_its_oxygens_on_Hf": 0.31}, "Yb": {"effective_coordination_number": 5.22, "oxygen_bond_angstrom": 2.216, "share_of_its_oxygens_on_Si": 0.44, "share_of_its_oxygens_on_Hf": 0.61}}, "Si_O_Si_bridges": 42, "oxygens_on_one_Si": 12, "O_O_bonds": 0}, "structure_from_the_learned_potentials": {"cell_angstrom": [10.5, 10.5, 30.0], "elements": "O Si Si Si O O O Si O O O Si Si O Si O Si Si Si O Si O O Si O O O Si Si O O O O O Si O O Si O O Si O O O O Si O O Si O O O O Si O Si O O O Si Si O O Si O O O O O O O O O O O O O O O Hf O O O Hf O O O Hf O O Hf O Hf O O O O Hf O O O Hf O O Hf O O Hf Hf Hf O O O Hf O Hf O O O O O Hf Hf Hf Hf O O O Hf Hf O O Hf O O O Hf Hf Hf O Hf O O O O Yb O Yb O O Ba O Yb Ba Ba Yb O O O O Ba O", "tags": "001111000001101110010001101001100011101001111100110101001111100011011110122121111112121212212111211222211221211221212212121221111222122211212221111111111111111111", "positions_angstrom": [[3.377, 3.662, 6.166], [4.443, 4.417, 7.15], [6.997, 6.386, 9.404], [1.595, 1.727, 11.458], [7.814, 7.522, 13.163], [2.234, 4.719, 17.286], [4.053, 10.207, 8.615], [3.452, 9.07, 7.612], [10.32, 10.194, 5.98], [0.429, 7.787, 7.263], [9.6, 4.135, 7.478], [4.174, 8.469, 11.994], [4.892, 0.142, 9.904], [0.727, 4.237, 5.523], [5.512, 5.045, 14.67], [0.426, 1.072, 10.531], [1.306, 7.185, 11.558], [1.226, 7.245, 8.612], [0.24, 4.218, 8.596], [1.974, 0.749, 12.634], [5.361, 7.169, 7.095], [0.87, 9.965, 8.435], [9.397, 2.346, 5.489], [7.295, 8.059, 11.785], [8.405, 1.93, 13.736], [4.699, 8.564, 6.708], [8.069, 1.645, 11.094], [9.644, 3.925, 5.891], [10.428, 0.563, 9.11], [2.992, 7.3, 11.587], [9.023, 10.314, 9.473], [4.219, 6.012, 7.028], [7.773, 5.666, 8.122], [6.551, 6.678, 6.103], [8.052, 2.663, 12.377], [4.99, 1.76, 9.95], [10.202, 3.752, 9.998], [0.819, 9.331, 6.935], [2.568, 2.292, 10.282], [2.749, 7.837, 8.45], [1.814, 3.294, 6.369], [7.878, 7.313, 10.41], [6.597, 3.372, 12.324], [5.006, 3.558, 15.101], [5.277, 5.416, 13.056], [1.416, 4.086, 15.943], [6.019, 4.172, 6.758], [0.948, 5.666, 8.708], [7.852, 0.142, 10.508], [6.455, 10.275, 9.785], [9.992, 1.498, 7.857], [0.867, 7.763, 12.986], [1.41, 1.772, 5.959], [3.968, 3.012, 9.966], [2.364, 9.515, 6.484], [7.235, 5.285, 6.613], [4.602, 6.257, 15.334], [0.993, 3.058, 12.191], [0.796, 7.75, 10.129], [0.05, 4.148, 11.516], [5.67, 4.564, 11.733], [4.112, 3.984, 8.675], [5.928, 7.349, 8.623], [10.37, 1.303, 6.275], [6.343, 5.277, 10.432], [9.079, 3.997, 12.213], [1.483, 3.366, 7.967], [7.892, 9.616, 11.774], [4.157, 9.929, 11.192], [0.716, 5.612, 11.665], [4.267, 3.934, 11.252], [8.346, 4.826, 5.496], [9.088, 0.09, 16.127], [3.425, 5.468, 22.693], [10.424, 0.217, 22.69], [8.739, 1.309, 20.821], [6.924, 7.995, 22.503], [5.067, 1.7, 20.824], [1.716, 3.998, 20.545], [3.223, 8.503, 20.354], [6.921, 6.876, 18.76], [3.003, 2.202, 18.54], [3.902, 8.649, 13.558], [10.425, 3.994, 24.079], [1.302, 9.241, 20.506], [8.673, 2.7, 24.45], [4.062, 4.375, 19.512], [1.675, 1.33, 22.973], [1.853, 2.496, 16.038], [5.174, 7.952, 24.459], [3.425, 3.992, 24.076], [5.336, 6.8, 20.826], [5.176, 1.33, 22.973], [0.203, 5.931, 19.016], [1.831, 6.814, 20.85], [0.214, 0.724, 18.377], [3.423, 2.741, 22.49], [9.018, 9.334, 17.576], [7.223, 3.963, 19.842], [1.678, 5.14, 24.51], [3.425, 0.214, 22.687], [8.675, 6.586, 22.99], [1.674, 2.7, 24.444], [6.6, 1.445, 18.467], [2.142, 5.395, 19.332], [8.675, 10.397, 24.507], [10.426, 5.47, 22.698], [6.99, 8.197, 20.235], [10.424, 9.25, 24.086], [2.917, 8.451, 17.044], [5.655, 5.004, 17.526], [5.175, 2.699, 24.445], [10.417, 2.745, 22.492], [1.983, 0.942, 17.415], [5.175, 5.139, 24.509], [10.415, 7.623, 20.215], [10.416, 7.997, 22.504], [8.672, 7.954, 24.465], [3.15, 7.258, 18.749], [6.923, 2.743, 22.49], [8.682, 7.563, 16.535], [8.674, 1.333, 22.976], [6.966, 2.124, 20.295], [5.177, 6.582, 22.987], [6.926, 3.992, 24.078], [5.159, 9.318, 20.037], [7.037, 5.341, 15.165], [1.694, 1.315, 20.871], [5.296, 10.357, 18.134], [3.425, 9.248, 24.082], [6.927, 5.468, 22.695], [1.676, 10.395, 24.504], [0.004, 0.35, 20.312], [5.174, 10.395, 24.505], [1.672, 7.954, 24.457], [8.677, 5.141, 24.511], [5.877, 5.306, 19.485], [3.167, 2.678, 20.449], [6.925, 9.248, 24.085], [3.106, 9.91, 18.55], [1.675, 6.583, 22.987], [6.926, 0.215, 22.69], [3.422, 7.993, 22.502], [8.609, 6.934, 20.866], [4.882, 8.705, 16.81], [0.007, 6.522, 17.034], [1.905, 4.816, 14.594], [2.82, 6.708, 14.165], [10.328, 4.429, 16.181], [2.154, 10.034, 16.022], [10.104, 10.196, 13.763], [4.472, 1.153, 16.78], [6.407, 6.947, 16.648], [8.072, 2.538, 16.23], [3.927, 0.8, 14.238], [4.19, 3.435, 17.133], [0.247, 8.342, 18.137], [1.741, 7.266, 15.917], [5.665, 7.943, 11.614], [7.095, 9.326, 18.237], [9.338, 5.958, 14.008], [9.088, 9.272, 19.895]]}, "structure_after_r2SCAN": {"cell_angstrom": [10.5, 10.5, 30.0], "elements": "O Si Si Si O O O Si O O O Si Si O Si O Si Si Si O Si O O Si O O O Si Si O O O O O Si O O Si O O Si O O O O Si O O Si O O O O Si O Si O O O Si Si O O Si O O O O O O O O O O O O O O O Hf O O O Hf O O O Hf O O Hf O Hf O O O O Hf O O O Hf O O Hf O O Hf Hf Hf O O O Hf O Hf O O O O O Hf Hf Hf Hf O O O Hf Hf O O Hf O O O Hf Hf Hf O Hf O O O O Yb O Yb O O Ba O Yb Ba Ba Yb O O O O Ba O", "tags": "001111000001101110010001101001100011101001111100110101001111100011011110122121111112121212212111211222211221211221212212121221111222122211212221111111111111111111", "positions_angstrom": [[3.377, 3.662, 6.166], [4.443, 4.417, 7.15], [7.037, 6.43, 9.402], [1.57, 1.8, 11.497], [8.03, 7.614, 13.097], [2.649, 4.941, 17.316], [4.053, 10.207, 8.615], [3.452, 9.07, 7.612], [10.32, 10.194, 5.98], [0.429, 7.787, 7.263], [9.6, 4.135, 7.478], [4.269, 8.551, 11.991], [4.887, 0.212, 9.886], [0.727, 4.237, 5.523], [5.769, 5.34, 14.714], [0.499, 1.066, 10.505], [1.423, 7.196, 11.575], [1.226, 7.245, 8.612], [0.24, 4.218, 8.596], [2.049, 0.826, 12.635], [5.361, 7.169, 7.095], [0.87, 9.965, 8.435], [9.397, 2.346, 5.489], [7.393, 8.131, 11.761], [8.472, 2.064, 13.736], [4.699, 8.564, 6.708], [8.14, 1.746, 11.092], [9.644, 3.925, 5.891], [10.428, 0.563, 9.11], [3.103, 7.363, 11.601], [9.022, 10.349, 9.487], [4.219, 6.012, 7.028], [7.773, 5.666, 8.122], [6.551, 6.678, 6.103], [8.077, 2.774, 12.377], [4.867, 1.82, 10.008], [10.208, 3.78, 10.008], [0.819, 9.331, 6.935], [2.484, 2.563, 10.389], [2.749, 7.837, 8.45], [1.814, 3.294, 6.369], [7.924, 7.411, 10.35], [6.58, 3.385, 12.307], [5.276, 3.882, 15.216], [5.451, 5.558, 13.082], [1.733, 4.343, 16.04], [6.019, 4.172, 6.758], [0.948, 5.666, 8.708], [7.856, 0.253, 10.506], [6.466, 10.445, 9.745], [9.992, 1.498, 7.857], [0.988, 7.809, 12.992], [1.41, 1.772, 5.959], [3.935, 3.133, 10.034], [2.364, 9.515, 6.484], [7.235, 5.285, 6.613], [4.904, 6.608, 15.336], [0.805, 3.027, 12.269], [0.853, 7.742, 10.151], [0.024, 4.208, 11.526], [5.737, 4.659, 11.767], [4.112, 3.984, 8.675], [5.928, 7.349, 8.623], [10.37, 1.303, 6.275], [6.43, 5.336, 10.459], [9.026, 4.168, 12.19], [1.483, 3.366, 7.967], [7.87, 9.727, 11.765], [4.202, 9.97, 11.163], [0.808, 5.619, 11.677], [4.309, 4.093, 11.274], [8.346, 4.826, 5.496], [9.411, 0.463, 16.134], [3.813, 5.939, 22.661], [10.812, 0.688, 22.658], [9.101, 1.758, 20.766], [7.312, 8.466, 22.47], [5.474, 2.139, 20.835], [2.148, 4.411, 20.537], [3.627, 8.874, 20.332], [7.236, 7.394, 18.738], [3.418, 2.455, 18.57], [4.016, 8.816, 13.545], [10.813, 4.465, 24.046], [1.708, 9.644, 20.474], [9.061, 3.171, 24.418], [4.488, 4.732, 19.488], [2.062, 1.802, 22.94], [2.025, 2.725, 16.101], [5.562, 8.424, 24.426], [3.813, 4.463, 24.043], [5.676, 7.251, 20.818], [5.564, 1.8, 22.94], [0.626, 6.312, 19.015], [2.237, 7.222, 20.823], [0.581, 0.976, 18.375], [3.811, 3.212, 22.457], [9.413, 9.772, 17.635], [7.592, 4.467, 19.881], [2.066, 5.611, 24.477], [3.812, 0.685, 22.654], [9.062, 7.057, 22.957], [2.062, 3.171, 24.411], [6.76, 2.074, 18.424], [2.538, 5.781, 19.304], [9.063, 10.868, 24.474], [10.813, 5.941, 22.665], [7.404, 8.681, 20.237], [10.812, 9.72, 24.053], [3.416, 8.748, 17.024], [6.079, 5.411, 17.536], [5.562, 3.17, 24.412], [10.805, 3.216, 22.459], [2.368, 1.221, 17.426], [5.563, 5.61, 24.476], [10.819, 8.018, 20.212], [10.804, 8.468, 22.471], [9.06, 8.425, 24.432], [3.601, 7.588, 18.727], [7.311, 3.214, 22.458], [9.009, 8.001, 16.542], [9.062, 1.804, 22.943], [7.341, 2.623, 20.287], [5.565, 7.052, 22.954], [7.314, 4.463, 24.045], [5.538, 9.751, 20.042], [7.319, 5.623, 15.131], [2.06, 1.747, 20.859], [5.657, 10.78, 18.163], [3.813, 9.719, 24.049], [7.314, 5.939, 22.662], [2.064, 10.866, 24.471], [0.391, 0.743, 20.34], [5.561, 10.866, 24.472], [2.06, 8.424, 24.424], [9.064, 5.612, 24.478], [6.245, 5.786, 19.476], [3.565, 3.074, 20.436], [7.313, 9.718, 24.052], [3.518, 10.188, 18.518], [2.063, 7.054, 22.954], [7.313, 0.686, 22.658], [3.81, 8.464, 22.469], [8.986, 7.37, 20.838], [5.378, 9.068, 16.845], [0.33, 6.91, 17.052], [2.17, 5.025, 14.639], [3.038, 6.917, 14.236], [10.656, 4.775, 16.287], [2.555, 10.295, 16.055], [10.13, 10.332, 13.762], [4.752, 1.419, 16.733], [6.799, 7.282, 16.617], [8.435, 2.876, 16.249], [4.084, 1.053, 14.219], [4.7, 3.69, 17.282], [0.55, 8.689, 18.186], [2.122, 7.554, 16.005], [5.76, 8.008, 11.636], [7.528, 9.952, 18.379], [9.599, 6.092, 14.024], [9.487, 9.68, 19.958]]}, "run_times": ["melt and quench of 2 cells with the learned potential PET-MAD, 64 runs (162 atoms): 2,030 to 5,521 s each on 4 vCPUs (AMD EPYC, Intel Xeon).", "r²SCAN relaxation in VASP, 128 runs (162 atoms): 865 to 6,816 s each on 16 vCPUs (AMD EPYC, Intel Xeon).", "HSE06 single point in VASP, 4 runs (162 atoms): 1,138 to 2,024 s each on 16 vCPUs (AMD EPYC, Intel Xeon)."]}